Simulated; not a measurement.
{"formula": "BaCu2Zn5", "space_group": "Immm", "property": "optical response and colour of a metal", "method": {"name": "r²SCAN", "program": "dft", "known_error": "In our tests on 21 metals, its reflectance near 633 nm missed the measured one by 4 percentage points in the median, but by 19 to 28 in copper, TiN and AuAl₂, and in an earlier test by 38 in VN."}, "notes": ["The spectrum is that of independent particles, without local fields or spin–orbit coupling. The free electrons' damping isn't calculated, but taken as 0.1 eV. The transitions between bands are smeared by 0.1 eV, and their lifetimes, which would smooth peaks and dips, are left out.", "A reflectance is a flat surface's at normal incidence, and the colour is that of its mirror reflection in daylight. They and ε are means over polarisations. The film is free-standing and has that mean ε, and the sunlight is AM1.5G. The sphere is far smaller than the wavelength, and a value for a range is a mean over photon energy.", "r²SCAN puts the filled d bands of Cu too high, so any transitions from them begin too low, in a true metal by some tenths of an eV.", "The lowest plasmon is taken as the first energy at which ε₁ rises through zero with an ε₂ under 2, or under 5 if that zero is sharp. The strongest peak of energy loss can lie far higher. Over 8 eV ε₁ often grazes zero, so the plasmon can be many eV wide, and another zero could have counted. Its energy hasn't been tested against measurement."], "values": {"unscreened_plasma_energy_of_free_electrons_eV": 5.52, "least_unscreened_plasma_energy_over_polarisations_eV": 4.68, "polarisation_of_plasmon_and_onset": "along a", "lowest_plasmon_eV": 10.71, "interband_onset_eV": null, "reflectance_percent": {"450 nm": 70, "550 nm": 76, "633 nm": 76, "650 nm": 76}, "permittivity_at_633_nm": {"ε1": -18, "ε2": 16}, "interband_ε2": {"0.5 eV": 100, "0.75 eV": 58, "1 eV": 46, "1.25 eV": 37, "1.5 eV": 27, "2 eV": 14, "3 eV": 5.8, "5 eV": 3.8}, "plasmonic_quality_−ε1/ε2_at_633_nm": 1.2, "colour_CIELAB": {"L*": 90, "a*": -1, "b*": 4, "C*": 4}, "sunlight_absorbed_by_an_opaque_piece_percent": 24, "daylight_through_a_10_nm_film_percent": 29, "width_of_hyperbolic_range_eV": 0.0, "absorption_of_a_small_sphere_in_water_um2_per_um3": {"400 to 700 nm": 19, "700 to 1350 nm": 2.9}, "mean_interband_ε2_from_800_to_2500_nm": 49}, "structure": {"cell": {"a": 4.073, "b": 7.168, "c": 10.106}, "sites": [["Ba", "2a", 0, 0, 0], ["Cu", "4j", 0.5, 0, 0.2621], ["Zn", "2d", 0.5, 0, 0.5], ["Zn", "8l", 0, 0.1805, 0.3359]], "relaxed_in": "r²SCAN", "starting_structure": "a calculated one from the Alexandria database"}, "ground_state": {"method": "r²SCAN", "program": "dft", "energy_above_hull_meV_per_atom": 98, "magnetic_order": "none"}, "notes_on_the_results": {"notes": ["The free electrons' plasma energy is 5.52 eV (6.6 along a, 5.1 along b and 4.7 along c). The plasmon is given for light polarised along a, where the crystal conducts best. With the transitions between bands, the lowest plasmon lies at 10.71 eV, where that polarisation's ε₁ rises through zero and ε₂, with the free electrons' part, is 0.89.", "For light polarised along a, the ε₂ of the transitions between bands is already over 1 at 0.3 eV, the lowest energy that is looked at, so no onset is given. A clear window, in which it stays under 1 just above the plasmon, is looked for only where the plasmon lies under 5 eV.", "At 633 nm, by axis, ε is −25 + 11i along a, −14 + 16i along b and −16 + 20i along c. Depending on the polarisation, it reflects 86% along a, 71% along b and 72% along c, a contrast of 15 points.", "The absorption of a small sphere of it in water has no strong, clear peak between 0.5 and 5 eV, but rises to 140 μm² per μm³ by 5 eV. The sphere's plasmon needs ε₁ near −3.5 and a small ε₂."]}, "run_times": {"this_property": ["r²SCAN single point with independent-particle optics (8 atoms, 432 k-points, 216-point k-mesh for the optics, 105 bands, k·p interpolation between the k-points): 76 s on 4 vCPUs (AMD EPYC)."]}}